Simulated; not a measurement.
{"material": "amorphous Hf₅₀Y₂₆Si₂₄ oxide", "nominal_atomic_percent": {"Hf": 17.42, "O": 65.16, "Si": 8.36, "Y": 9.06}, "how_its_cells_were_made": "The learned potential PET-MAD-S 1.6 cooled 6 melts of about 100 atoms (starting temperature 4200 to 4500 K) at 91 to 99 K/ps, with its pressure corrected to DFT's, to 45% of their starting temperature, and then to 300 K in a few ps. VASP, in r²SCAN+rVV10 without spin, then relaxed each glass's atoms and volume at 0 K. Springs kept the hot anions from pairing. So fast a quench leaves more disorder than a real glass has, and the composition may really crystallise or unmix.", "cell": "Number 2 of 6. One cell's values scatter about the glass's.", "atoms_in_the_cell": {"Hf": 17, "O": 64, "Si": 9, "Y": 8}, "structure": {"method": "A learned potential's quench, last relaxed in r²SCAN+rVV10 by our DFT code.", "cubic_cell_side_angstrom": 10.71, "positions_angstrom": {"Hf": [[3.77, 8.62, 8.6], [4.57, 9.59, 1.6], [6.65, 9.99, 9.83], [8.4, 3.61, 1.53], [8.96, 7.42, 0.45], [0.25, 0.68, 7.77], [2.16, 8.72, 5.4], [5.6, 4.7, 2.87], [1.02, 10.14, 2.34], [9.61, 0.34, 0.1], [8.43, 2.69, 8.69], [8.57, 6.4, 8.06], [7.84, 10.57, 2.68], [3.46, 1.05, 8.37], [7.84, 1.3, 5.4], [0.53, 8.38, 8.26], [9.49, 8.6, 5.09]], "O": [[0.65, 8.84, 3.96], [6.37, 2.9, 8.58], [6.75, 1.01, 3.79], [8.48, 8.45, 3.14], [0.92, 4.47, 10.59], [0.93, 0.43, 0.58], [4.59, 6.12, 1.83], [1.57, 6.66, 5.03], [2.93, 10.58, 5.88], [6.43, 4.34, 0.98], [1.56, 6.36, 1.27], [10.08, 7.17, 9.44], [4.39, 2.14, 7.01], [7.23, 5.94, 6.67], [2.57, 8.69, 1.6], [9.83, 10.7, 2.17], [8.19, 9.44, 0.44], [9.63, 5.73, 1.34], [7.29, 8.76, 8.33], [2.21, 2.73, 2.16], [10.18, 1.86, 9.54], [0.11, 8.5, 0.96], [2.34, 7.94, 7.23], [4.29, 5.14, 4.34], [10.41, 3.41, 1.76], [8.15, 1.61, 1.39], [7.17, 7.04, 1.47], [7.52, 4.27, 3.27], [9.35, 1.63, 7.08], [1.66, 2.07, 8.43], [4.93, 8.54, 10.57], [1.31, 0.71, 3.89], [3.7, 8.07, 4.37], [4.89, 10.36, 8.78], [7.65, 6.56, 9.8], [1.27, 2.03, 5.99], [6.5, 6.57, 3.94], [6.81, 3.1, 6.06], [4.82, 2.82, 2.26], [4.9, 4.66, 7.18], [5.78, 0.21, 0.79], [7.75, 0.88, 9.58], [7.52, 8.47, 5.73], [9.28, 4.48, 7.75], [10.24, 9.98, 9.08], [9.11, 2.63, 4.5], [6.11, 9.05, 2.78], [9.61, 6.51, 4.46], [0.28, 9.7, 6.51], [9.91, 7.48, 6.92], [3.66, 1.77, 10.17], [3.44, 0.39, 2.32], [0.86, 5.08, 3.1], [2.41, 5.02, 7.97], [8.9, 10.5, 4.58], [4.41, 4.42, 9.82], [6.8, 0.12, 6.71], [2.04, 7.94, 9.8], [2.21, 10.16, 8.47], [0.1, 4.46, 5.4], [8.4, 3.73, 10.28], [3.42, 2.08, 4.38], [5.13, 8.59, 6.89], [4.42, 6.67, 8.65]], "Si": [[3.91, 5.12, 8.46], [0.34, 5.8, 4.51], [3.51, 2.0, 2.75], [6.66, 9.24, 6.87], [1.55, 7.82, 0.61], [5.61, 3.17, 7.15], [2.33, 1.14, 5.13], [7.05, 7.69, 2.93], [0.4, 5.0, 1.32]], "Y": [[2.93, 6.41, 3.17], [0.78, 3.88, 7.44], [8.37, 4.63, 5.25], [5.63, 6.21, 10.65], [5.61, 2.54, 0.05], [0.38, 2.78, 3.79], [1.57, 2.46, 0.02], [5.29, 6.61, 5.78]]}}, "density": {"method": "The volume that VASP's r²SCAN+rVV10 gave after the learned potential's quench.", "known_error": "It was 4% from the measured density (root mean square) in 45 oxide glasses and dense films.", "g_per_cm3": 6.79}, "thermal_conductivity": {"method": "Calculated by the harmonic theory of Allen and Feldman, in r²SCAN+rVV10 without spin, by our plane-wave PAW DFT code. That relaxed the cell's atoms again at its volume, to 0.003 eV/Å, and found its force constants by perturbation theory, at 500 eV and Γ. They were interpolated to 4×4×4 wavevectors, with the long-ranged forces of the Born charges. A mode's diffusivity sums its couplings to the others by the heat flux, and we gave that sum's delta function a Gaussian's standard deviation of 1.2 meV, which is four spacings of the lower half of the modes. The modes have Bose–Einstein statistics, and the structure is frozen at every temperature. Anharmonicity, the long free paths of sound waves, any electrons' heat and a film's interfaces are left out.", "known_error": "It usually reads low, and it failed its check on films. For about 55 bulk oxide glasses at room temperature, it gave a median 0.8 of the measured value, and 0.65 to 1.1 for eight in ten. About a quarter of those were measured as diffusivities, which we multiplied by our own heat capacities. For 19 oxide and nitride films the median was 0.8 too, but that range was 0.5 to 1.6, and it predicted the changes between one laboratory's films no better than assuming none. In–Zn and In–Ga–Zn oxides read 0.45 to 0.75, and no oxide of Hf or Zr could be checked. Other temperatures are nearly unchecked, and the cold values can be much lower still, as Si₃N₄'s was at 100 K.", "cautions": ["Some of these results are doubtful; see the notes after them."], "at_300_k_w_per_m_k": 0.762, "along_x_y_and_z_at_300_k_w_per_m_k": [0.706, 0.752, 0.829], "by_temperature_w_per_m_k": {"100 K": 0.386, "150 K": 0.529, "200 K": 0.634, "250 K": 0.708, "300 K": 0.762, "400 K": 0.83, "500 K": 0.869, "600 K": 0.893}, "notes_on_the_results": {"cautions": ["In this cell, some interpolated modes away from Γ are imaginary, and are left out."]}}, "dielectric_response": {"method": "Perturbation theory in r²SCAN+rVV10 by our DFT code, on a shifted 2×2×2 mesh, with the ions' part from the harmonic modes at Γ. One soft mode can dominate that part in a cell.", "known_error": "These weren't themselves checked against measurements. In 356 oxide cells both constants were a median 2% above those of a method in VASP, whose static constant erred by about 25% against measured oxides. That one was 1.6 to 1.8 times too high for five of nine films with much La or Zr, and only 0.4 to 0.6 of the four highest measured constants, those of Nb₂O₅, SrTa₂O₆, LaLuO₃ and a bismuth borate.", "electronic_dielectric_constant": 3.74, "static_dielectric_constant": 15.6, "mean_born_charges_e": {"Hf": 4.8, "O": -2.24, "Si": 3.45, "Y": 3.85}}, "run_times": ["r²SCAN+rVV10 relaxation, perturbation theory with a field and Allen–Feldman sums in our DFT code (98 atoms): 673 s on 16 vCPUs (AMD EPYC)."]}